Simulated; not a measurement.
{"fragment": "Al(N(CH3)2)2Br", "formula": "AlC4H12N2Br", "face": "γ-TiAl(110)", "about": "Part of a network of reactions for the thermal atomic layer deposition of TiAl on itself. The slab was cut from the crystal at rev-vdW-DF2's lattice (a = 2.808, c = 4.064 Å), and is 8.4 Å thick, with its lowest 57% of atoms held and Al outermost. Its indices are those of the usual four-atom cell, whose a is √2 times that one. In rev-vdW-DF2 it had the lowest surface energy, by only 1 to 3%, of 8 endings of 5 low-index faces that aren't polar, each in its smallest cell, at chemical potentials midway between those of the film's equilibria with its two neighbouring solids. In rev-vdW-DF2's tests of this slab with Cl, CO and an adatom, a finer k-mesh than the energies' moved an energy of adsorption by up to 0.02 eV (1.3%), a wider cell (where the site was the same) by 0.02 eV (1.4%), and more held layers by 0.09 eV (6.0%), where the percentages are of those energies' mean size. The film is taken to be this form of the crystal, though it may grow in another, or be amorphous. The clean slab has no moment in rev-vdW-DF2, but r²SCAN+rVV10 has a magnetic state that is 5 meV an atom lower, which isn't used.", "method": "Plane-wave PAW DFT. rev-vdW-DF2 made the structures and vibrations, from starts that learned potentials proposed, and r²SCAN+rVV10, optB88-vdW and RPBE are single points on those structures. optB88-vdW is close kin to rev-vdW-DF2, so their agreement shows little, and RPBE has no dispersion, so it binds large fragments too weakly. A star marks what is adsorbed. Each fragment is alone in its cell on a clean face, where a film that grows is crowded and rough. Energies are electronic, with no zero-point energy unless they say so. The slab is Al48Ti36, with its lowest 48 atoms held, in a cell of 1.37 nm² by 25 Å, with a dipole correction. Its k-mesh is 2×2 shifted for structures and 3×3 for energies, which are extrapolated from a Gaussian smearing of 0.2 eV. Each energy had a search for lower electronic states. rev-vdW-DF2's also tested for a magnet, and the other methods have spin only where it found one. Free molecules and solids were relaxed in rev-vdW-DF2 too, in cells and meshes of their own, and each method has one cutoff for them and the slab. Atoms count as bonded within 1.22 times the sum of their covalent radii plus 0.1 Å, and hollows of different stacking aren't told apart. Wavenumbers are with the slab held still, so by the reduced mass the stretch of a bond to one of its atoms is too low, by up to about half where that atom is much the lighter.", "search": "The learned potential PET-MAD relaxed 112 starts, which were made by docking it at random sites. It then tried 96 changes to the lowest. Another learned potential relaxed 144 more starts. DFT relaxed 4 of the proposed structures.", "known_errors": ["Against 9 binding energies of H, O and small molecules on Ru, Rh and Ir, derived from measurements, the mean absolute error was 0.33 eV (29% of the mean size) in rev-vdW-DF2, 0.49 (43%) in r²SCAN+rVV10, 0.33 (29%) in optB88-vdW and 0.29 (25%) in RPBE. In rev-vdW-DF2, all of them were too strong. RPBE's error is mostly that of NH₃ and two alkanes, which it binds too weakly or not at all. In rev-vdW-DF2, 7 differences between them of over 0.2 eV (0.61 on average) were 25% off, and 100% had the right sign. So rev-vdW-DF2 missed our pass mark (0.2 eV and 25%, with differences under 50% off and 85% right in sign). Trends between faces are barely tested. No measured case had a halogen, a precursor or a large ligand, or was on Mo or a compound.", "In all 26 whole reactions that were checked against tabulated enthalpies (of metal halides, carbonyls and RuO₄), all four methods put the way from the gaseous precursor to the film too far uphill, by a mean 1.6 to 1.9 eV a molecule (47% to 57% of the mean size). Their spread doesn't show this error, and how it's shared among the steps is unknown.", "A random 75 early fragments were searched again, about three times as hard and from another seed. In rev-vdW-DF2 that found a state over 0.1 eV lower (3% of a mean formation energy) in 6 of them, by at most 0.8 eV. The larger ones among them had had about 50 to 65 starts on PET-MAD, where later ones have 112."], "first_starts_that_became_something_else_on_PET-MAD": {"Al(N(CH3)2)2* + Br*": 5}, "adsorption_energy_eV": {"reaction": "Al(N(CH3)2)2Br(g) → Al(N(CH3)2)2Br*", "rev-vdW-DF2": -2.87, "r²SCAN+rVV10": -3.07, "optB88-vdW": -2.91, "RPBE": -1.4, "range": "1.67 eV, 65% of their mean size (0.20 eV without RPBE)", "signs": "agree"}, "formation_energy_eV": {"reaction": "Al(solid) + HBr(g) + 4 CH4(g) + 2 NH3(g) → Al(N(CH3)2)2Br* + 5.5 H2(g)", "rev-vdW-DF2": -0.68, "r²SCAN+rVV10": -0.43, "optB88-vdW": -1.03, "RPBE": 1.8, "range": "2.83 eV, 287% of their mean size (0.60 eV without RPBE)", "signs": "differ, but only by RPBE's"}, "desorption": {"about": "Whole, by detailed balance with an ideal gas, assuming that every collision sticks with no barrier, on 15 sites a nm². It may react sooner. The adsorbate's atoms vibrate harmonically on a rigid slab, with imaginary modes and those under 50 cm⁻¹ raised to that, which understates the entropy of what is loosely bound.", "°C": [200, 300, 400], "rev-vdW-DF2_zero_point_change_on_adsorbing_eV": 0.05, "free_energy_of_adsorption_at_10_Pa_eV": {"rev-vdW-DF2": [-1.27, -0.95, -0.64], "r²SCAN+rVV10": [-1.47, -1.15, -0.83], "optB88-vdW": [-1.31, -0.99, -0.67], "RPBE": [0.19, 0.52, 0.83]}, "log10_rate_constant_per_s": {"rev-vdW-DF2": [-9.8, -4.7, -1.1], "r²SCAN+rVV10": [-11.9, -6.4, -2.5], "optB88-vdW": [-10.2, -5.0, -1.3], "RPBE": [5.8, 8.3, 9.9], "range": [17.7, 14.7, 12.4], "range_without_RPBE": [2.1, 1.7, 1.4]}}, "in_rev-vdW-DF2": {"bonded": "Al to 4 Al and 1 Ti; N to 1 Al (×2)", "bonds_to_the_slab_Å": {"Al1–Al(s)": [2.78, 2.78, 3.13, 3.13], "Al1–Ti(s)": [2.86], "N7–Al(s)": [2.01], "N16–Al(s)": [2.01]}, "own_bonds_Å": {"Al1–Br2": 2.39, "Al1–N7": 2.02, "C3–N7": 1.48, "N7–C8": 1.48, "Al1–N16": 2.02, "C12–N16": 1.48, "N16–C17": 1.48}, "bader_charge_e": -1.08, "bader_charges_e": {"Al1": 1.53, "Br2": -0.79, "C3": 0.3, "N7": -1.5, "C8": 0.29, "C12": 0.3, "N16": -1.5, "C17": 0.29}, "work_function_eV": {"clean": 4.29, "with_it": 4.03}, "d_band_centre_of_the_bonded_atoms_when_clean_eV": 1.13, "largest_move_of_a_slab_atom_Å": 0.22, "wavenumbers_cm-1": "41 45 71 75 127 132 171 177 190 198 216 236 256 259 265 286 316 344 359 382 430 462 495 496 878 884 1013 1017 1071 1076 1085 1089 1134 1137 1195 1199 1378 1383 1406 1410 1413 1414 1427 1428 1432 1444 1457 1462 2895 2898 2899 2901 2947 2952 2967 2968 2989 2989 2997 3012", "poses_and_their_eV_above_it_on_the_structures_mesh": [["Al to 4 Al and 1 Ti; N to 1 Al (×2)", 0.0], ["Al to 3 Al and 1 Ti; Br to 1 Al; N to 1 Al (×2)", 0.19], ["Al to 2 Al and 1 Ti; N to 1 Al (×2)", 0.27]], "structure_Å": "Al1 0.00 0.00 1.63; Br2 0.01 1.89 3.09; C3 1.62 -2.24 2.90; H4 2.63 -2.68 2.98; H5 1.23 -2.09 3.92; H6 0.98 -2.95 2.37; N7 1.69 -0.95 2.17; C8 2.69 -0.12 2.87; H9 3.68 -0.62 2.86; H10 2.39 0.06 3.92; H11 2.81 0.86 2.38; C12 -1.64 -2.22 2.91; H13 -0.99 -2.95 2.39; H14 -2.65 -2.66 2.99; H15 -1.25 -2.07 3.93; N16 -1.70 -0.95 2.17; C17 -2.69 -0.10 2.87; H18 -2.39 0.08 3.91; H19 -2.80 0.88 2.37; H20 -3.68 -0.60 2.85; Ti(s) 0.00 0.27 -1.21; Al(s) 2.02 1.72 -0.04; Al(s) -2.01 1.72 -0.04; Al(s) -2.09 -1.14 0.21; Al(s) 2.09 -1.14 0.21"}, "run_times": ["a search for a fragment's poses with the learned potential PET-MAD (104 atoms): 743 s on 16 vCPUs (Intel Xeon).", "relaxations with a learned potential, and not DFT (104 atoms): 30 s on one shared H100.", "rev-vdW-DF2 relaxation of a slab, 5 runs (84 to 104 atoms): 24 to 245 s each on 16 vCPUs (AMD EPYC, Intel Xeon).", "rev-vdW-DF2 single point on a slab, with a search for lower electronic states, 3 runs (84 to 104 atoms): 22 to 266 s each on 16 vCPUs (AMD EPYC).", "r²SCAN+rVV10 single point on a slab, with a search for lower electronic states, 2 runs (84 to 104 atoms): 85 to 397 s each on 16 vCPUs (AMD EPYC, Intel Xeon).", "optB88-vdW single point on a slab, with a search for lower electronic states, 2 runs (84 to 104 atoms): 35 to 61 s each on 16 vCPUs (AMD EPYC).", "RPBE single point on a slab, with a search for lower electronic states, 2 runs (84 to 104 atoms): 26 to 38 s each on 16 vCPUs (AMD EPYC).", "rev-vdW-DF2 force constants of an adsorbate by finite differences in the DFT code, 4 runs (104 atoms): 430 to 677 s each on 16 vCPUs (AMD EPYC)."]}